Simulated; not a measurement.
{"formula": "MnGeP2", "space_group": "I-42d", "property": "relaxed structure and ground state", "method": {"name": "revPBE", "program": "dft", "in_general": "The crystal is relaxed with density functional theory in a plane-wave PAW code, using revPBE, a GGA functional, with spin. DFT starts from a learned potential's guess (PET-MAD or PET-OMat) where that lies near the starting structure, and from the starting structure too where the guess goes far. A few collinear magnetic orders are tried wherever a moment survives, and the relaxation keeps the starting symmetry unless such an order lowers it. All this is at 0 K, for perfectly ordered crystals, without zero-point energy, spin–orbit coupling, a Hubbard U or long-range dispersion forces."}, "structure": {"cell": {"a": 5.597, "c": 10.687}, "sites": [["Mn", "4a", 0, 0, 0], ["Ge", "4b", 0, 0, 0.5], ["P", "8d", 0.2548, 0.25, 0.125]], "relaxed_in": "revPBE", "starting_structure": "a calculated one from the Alexandria database", "before_relaxation": {"space_group": "I-42d", "cell": {"a": 5.5, "c": 10.689}, "sites": [["Mn", "4a", 0, 0, 0], ["Ge", "4b", 0, 0, 0.5], ["P", "8d", 0.2387, 0.25, 0.125]]}}, "values": {"volume_Å3_per_atom": 20.92, "density_g_per_cm3": 3.76, "formation_energy_eV_per_atom": -0.125, "band_gap_eV": 0.61, "least_direct_gap_eV": 0.82, "magnetic_order": "antiferromagnetic", "net_spin_moment_μB_per_formula_unit": 0.0, "largest_atomic_spin_moment_μB": 3.6}, "notes_on_the_results": {"notes": ["Relaxed MnGeP₂: space group I-42d, 8 atoms in the primitive cell, 20.92 Å³ per atom, 3.76 g/cm³", "Neighbours: Mn has 4 P at 2.40 Å [MnP₄ tetrahedron]. Ge has 4 P at 2.37 Å [GeP₄ tetrahedron]. P has 2 Ge at 2.37 Å and 2 Mn at 2.40 Å. The shortest Mn–Mn distance is 3.87 Å, Mn–Ge 3.87 Å and Ge–Ge 3.87 Å.", "Formation energy: −0.125 eV per atom, from α-Mn (space group I-43m, taken as ferrimagnetic, unlike the real metal), Ge (space group Fd-3m) and black P (space group Cmce; measured enthalpies usually start from red P or else from white P, which lies higher).", "Magnetism: antiferromagnetic, with no net moment. Spins are opposed in all of the Mn–Mn pairs at 3.87 Å and in none at 5.60 Å. The spins form alternating (001) layers, 2.7 Å apart. The moments within atomic spheres, whose radii are about 0.4 of each atom's shortest bond and so grow with it, are Mn ±3.60 μB.", "This is the lowest state found from six collinear starts. On the structure relaxed from parallel spins, rougher runs with fewer k-points give the states these energies in meV per Mn, by the share of Mn–Mn pairs that are opposed: this order (all at 3.91 Å and none at 5.62 Å), −243; 3/4 at 3.91 Å and half at 5.62 Å, −200; half at 3.91 Å and all at 5.62 Å, −133; half at 3.91 Å and none at 5.62 Å, −129; parallel, 0. With each relaxed and with the full k-points, this state lies 260 meV per Mn below parallel spins. The list leaves out further states, from −100 up. In the list, the states at −133, −129 and 0 are metals.", "Band gap (revPBE): 0.61 eV, indirect, from the zone-boundary point k = (0.5, 0.5, 0.5) to the zone-boundary point k = (0, 0, 1). The least direct gap is 0.82 eV, at a point near k = (0.08, 0.03, 0.99). Here k is in the reciprocal axes of the conventional cell."]}, "run_times": {"this_calculation": ["The learned potential PET-OMat, first guess at the structure, which DFT may not use (8 atoms): 13 s on 4 vCPUs (AMD EPYC).", "revPBE single point, 7 runs (spin-polarised): from 8 s (8 atoms, 200 k-points, light settings) to 19 s (8 atoms, 600 k-points) on 4 vCPUs (AMD EPYC), summing to 95 s.", "revPBE single point, 3 runs (16 atoms, 128 k-points, spin-polarised, light settings): 10 to 30 s each on 16 vCPUs, summing to 50 s.", "revPBE relaxation, 2 runs (8 atoms, spin-polarised): 12 s (5×5×5 k-mesh, 5 steps) and 22 s (245 k-points, 6 steps) on 4 vCPUs (AMD EPYC).", "revPBE relaxation (16 atoms, 128 k-points, spin-polarised, 5 steps): 26 s on 16 vCPUs (Intel Xeon).", "revPBE single point with band energies (8 atoms, 245 k-points, bands at 127 k-points, spin-polarised): 9 s on 16 vCPUs (AMD EPYC).", "revPBE single point with band energies, 2 runs (8 atoms, 245 k-points, spin-polarised): 11 s (bands at 15 k-points) and 12 s (bands at 22 k-points) on 4 vCPUs (AMD EPYC).", "Together these used 34 vCPU-minutes."]}}